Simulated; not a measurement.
{"material": "amorphous Nb₀.₉Zr₀.₁O₂.₄₅ on monolayer WSe₂", "family": "amorphous insulators on monolayer channels", "design": {"channel": "WSe2", "host": "Nb", "guest": "Zr", "share": 0.1, "nitrogen": 0}, "what": "one periodic stack of amorphous Nb₀.₉Zr₀.₁O₂.₄₅ and monolayer WSe₂, with two interfaces", "formula": "Nb30W12Zr3H8O85Se24", "method": "A stack is periodic, with one perfect trigonal prismatic sheet of 12 formula units between the two faces of a film of the insulator. The film was melted and quenched alone by the learned potential PET-MAD, with every mass set to 25 u, and four hydrogens on each face, which extra anions balance (two H₂O in an oxide). Restraints kept it within 21 Å, the anions apart, and each hydrogen on an anion near its face. That potential, with D3's dispersion, laid the sheet on the film and set the stack's height. Then r²SCAN+rVV10 relaxed its atoms for up to about eight steps at Γ, and r²SCAN at one other k-point lined up the sheet and the film's middle by the potentials at their atoms. The insulator's edges are medians over 6 cells of the glass alone, which PET-MAD quenched and r²SCAN relaxed. They are from PBE0 with 1/ε∞ of exact exchange, in one snapshot of PET-MAD's zero-point and 300 K vibrations. The sheet is cut from the 2H crystal, as r²SCAN+rVV10 relaxes that. Its edges are the free sheet's in HSE06, each moved as spin–orbit coupling moves r²SCAN's. The code is our DFT code, but for the crystal, the spin–orbit shifts and the glass's ε∞, which are VASP's.", "check_against_measurements": {"summary": "This method failed its check, against 20 barriers for holes by photoemission on MoS₂ and WS₂ of one or more layers. A change of insulator was 1.31 eV off (root mean square), where 0.5 was allowed and predicting no change gives 1.28. The values were 1.0 eV off, and the worst, one each of TiO₂ and ZnO, 2.5 eV. Three changes of channel on silica were 0.95 eV off, against 0.57. Six conduction edges by internal photoemission were from 0.4 eV too low to 1.4 eV too high. These figures are from before hydrogen was tethered to the anions in the melt. The channel's gap, which the barrier for electrons subtracts, is unchecked, as are the density, the permittivity and the bonds.", "properties": {}}, "caveats": ["The barriers rest on the dipoles of the film's faces, which the potential and the assumed amount of hydrogen set, and the standard errors leave that out. The potential feels no long-range field, and nothing keeps a film unpolarised. So a stack's barriers are for the film's middle, between faces whose own can differ by 2 eV. An insulator that is grown on a sheet may meet it quite differently, and its screening of the sheet's gap isn't included.", "A stack has a gap if r²SCAN gives it over 0.3 eV at its one k-point. The others are averaged in, and the mean is unsound if they are the majority.", "By our own rule, a cell is partly crystallised if its cations' strongest Bragg peak is over half a perfect crystal's. Glassy ones have 0.15 to 0.4 of it, and some lie between.", "The hybrid's gaps of these glasses can miss those of real films by about 2 eV either way. Silica's is 9.9 eV against a measured 8.9 (Afanas'ev and Stesmans, 2000).", "The quick quench leaves defects in some films, such as molecules of water, or silicon with under four anions."], "this_stack": {"electron_barrier_ev": -0.336, "hole_barrier_ev": 3.951, "r2scan_gap_at_one_k_point_ev": 1.043}, "mean_of_all_stacks": {"electron_barrier_ev": -0.412, "hole_barrier_ev": 4.029, "percent_with_a_gap": 100.0}, "partly_crystallised": false, "strongest_bragg_peak_of_the_cations": 0.274, "closest_pair_across_without_hydrogen": {"atoms": "Se–O", "angstrom": 3.12}, "hydrogens_on_no_anion": 0, "oxygens_with_two_or_more_hydrogens": 0, "quench_ps": 13.8, "structure_from_learned_potential": {"lattice_angstrom": [[11.424, 0.0, 0.0], [-5.712, 9.894, 0.0], [0.0, 0.0, 23.833]], "sites_fractional": [["W", 0.1342, 0.6676, 0.0754], ["Se", 0.8011, 0.3335, 0.0061], ["Se", 0.8015, 0.3342, 0.1454], ["W", 0.3013, 0.0008, 0.0761], ["Se", 0.967, 0.6668, 0.0056], ["Se", 0.9683, 0.6674, 0.1446], ["W", 0.1354, 0.1678, 0.0759], ["Se", 0.8008, 0.8336, 0.0065], ["Se", 0.8023, 0.8346, 0.1455], ["W", 0.3014, 0.5005, 0.0765], ["Se", 0.9686, 0.1674, 0.006], ["Se", 0.9688, 0.1679, 0.1455], ["W", 0.4684, 0.8341, 0.0763], ["Se", 0.1348, 0.5005, 0.0064], ["Se", 0.1343, 0.502, 0.1447], ["W", 0.4677, 0.3336, 0.0766], ["Se", 0.1353, 0.0011, 0.0061], ["Se", 0.1344, 0.0007, 0.1455], ["W", 0.6342, 0.667, 0.0765], ["Se", 0.3025, 0.3348, 0.0067], ["Se", 0.3008, 0.3338, 0.1462], ["W", 0.8017, 0.0011, 0.076], ["Se", 0.4675, 0.6666, 0.007], ["Se", 0.4677, 0.6674, 0.1464], ["W", 0.6348, 0.1671, 0.0761], ["Se", 0.3017, 0.8341, 0.0066], ["Se", 0.3007, 0.8335, 0.1457], ["W", 0.801, 0.5002, 0.0758], ["Se", 0.4683, 0.1674, 0.0065], ["Se", 0.468, 0.1668, 0.146], ["W", 0.9683, 0.8341, 0.0756], ["Se", 0.6338, 0.5005, 0.007], ["Se", 0.6349, 0.5003, 0.146], ["W", 0.9678, 0.3339, 0.0758], ["Se", 0.6348, 0.0005, 0.0065], ["Se", 0.6353, 0.0009, 0.146], ["Nb", 0.3081, 0.8494, 0.4953], ["O", 0.1431, 0.5284, 0.4062], ["O", 0.359, 0.0283, 0.4511], ["O", 0.1482, 0.6988, 0.8681], ["O", 0.3319, 0.8572, 0.7698], ["Nb", 0.5505, 0.9299, 0.5888], ["O", 0.2198, 0.7876, 0.4157], ["O", 0.8917, 0.715, 0.4912], ["Nb", 0.8911, 0.3218, 0.5248], ["Nb", 0.8472, 0.0305, 0.4943], ["O", 0.5135, 0.7449, 0.5826], ["O", 0.1571, 0.2012, 0.4455], ["Nb", 0.1338, 0.3495, 0.4348], ["Zr", 0.3258, 0.6815, 0.7241], ["O", 0.0922, 0.7766, 0.286], ["O", 0.447, 0.8511, 0.6764], ["O", 0.7873, 0.2587, 0.5978], ["O", 0.7096, 0.4379, 0.3078], ["O", 0.0389, 0.3468, 0.6582], ["Nb", 0.7516, 0.19, 0.7989], ["O", 0.2847, 0.3599, 0.5628], ["O", 0.7056, 0.9853, 0.6311], ["Nb", 0.98, 0.3572, 0.3057], ["Nb", 0.6475, 0.6884, 0.5981], ["O", 0.6567, 0.2698, 0.8253], ["O", 0.8317, 0.4571, 0.6756], ["O", 0.0799, 0.3871, 0.5031], ["O", 0.1393, 0.9893, 0.3973], ["O", 0.1617, 0.5193, 0.7676], ["O", 0.4417, 0.4019, 0.337], ["Nb", 0.5263, 0.1822, 0.4892], ["O", 0.5705, 0.6481, 0.4792], ["O", 0.8006, 0.6574, 0.6097], ["O", 0.2042, 0.4789, 0.8778], ["Nb", 0.6082, 0.4135, 0.8315], ["O", 0.1717, 0.2337, 0.8831], ["O", 0.6751, 0.9743, 0.5235], ["O", 0.1599, 0.9163, 0.5202], ["O", 0.5711, 0.5585, 0.8553], ["O", 0.8971, 0.4533, 0.4699], ["O", 0.9746, 0.4824, 0.5732], ["O", 0.0106, 0.0014, 0.507], ["Nb", 0.4903, 0.0175, 0.7164], ["O", 0.7485, 0.4856, 0.8866], ["O", 0.6555, 0.4827, 0.7582], ["O", 0.8315, 0.2017, 0.2742], ["O", 0.3611, 0.2111, 0.5096], ["O", 0.8066, 0.1074, 0.8536], ["Nb", 0.2486, 0.142, 0.6911], ["O", 0.2466, 0.2266, 0.7617], ["Nb", 0.4193, 0.3097, 0.5891], ["O", 0.2605, 0.011, 0.8628], ["O", 0.0455, 0.0003, 0.8152], ["O", 0.4384, 0.9076, 0.8861], ["Nb", 0.2951, 0.8723, 0.8469], ["O", 0.4599, 0.6978, 0.784], ["Nb", 0.1976, 0.067, 0.4711], ["O", 0.3102, 0.8094, 0.5771], ["O", 0.5558, 0.2924, 0.4229], ["O", 0.3845, 0.7422, 0.4839], ["O", 0.5939, 0.3954, 0.6468], ["Zr", 0.9192, 0.1071, 0.6402], ["Nb", 0.9676, 0.8386, 0.5607], ["O", 0.6077, 0.0174, 0.7757], ["O", 0.9173, 0.4423, 0.3566], ["O", 0.6007, 0.82, 0.8934], ["O", 0.9461, 0.9465, 0.6148], ["O", 0.7047, 0.2226, 0.4922], ["O", 0.7987, 0.897, 0.432], ["Nb", 0.9378, 0.9158, 0.7548], ["O", 0.1401, 0.4078, 0.2612], ["O", 0.431, 0.2832, 0.8473], ["O", 0.972, 0.5057, 0.2565], ["Nb", 0.6624, 0.2743, 0.6403], ["O", 0.479, 0.0076, 0.5289], ["O", 0.0535, 0.7604, 0.603], ["O", 0.922, 0.3799, 0.8621], ["O", 0.2401, 0.5476, 0.5828], ["O", 0.5259, 0.5216, 0.5697], ["O", 0.05, 0.2919, 0.3597], ["O", 0.3247, 0.1329, 0.6186], ["O", 0.8311, 0.6772, 0.2614], ["O", 0.3584, 0.3456, 0.6609], ["O", 0.7737, 0.8135, 0.5409], ["O", 0.9626, 0.5476, 0.7766], ["Nb", 0.5985, 0.7236, 0.8306], ["O", 0.6336, 0.6599, 0.677], ["Nb", 0.1925, 0.882, 0.3561], ["Nb", 0.038, 0.5931, 0.4307], ["O", 0.7665, 0.8106, 0.797], ["O", 0.8898, 0.0292, 0.7218], ["Zr", 0.3835, 0.5736, 0.518], ["O", 0.3162, 0.4654, 0.4481], ["O", 0.9237, 0.163, 0.5584], ["O", 0.3803, 0.0928, 0.7258], ["O", 0.701, 0.6027, 0.3935], ["O", 0.9821, 0.6829, 0.3742], ["O", 0.1262, 0.6724, 0.5051], ["O", 0.5689, 0.2768, 0.5618], ["O", 0.1388, 0.6254, 0.6744], ["Nb", 0.9009, 0.5811, 0.3039], ["Nb", 0.7454, 0.7228, 0.4559], ["Nb", 0.5892, 0.4227, 0.366], ["O", 0.3443, 0.9852, 0.3236], ["O", 0.5281, 0.0748, 0.6348], ["O", 0.1229, 0.1875, 0.6506], ["Nb", 0.0826, 0.5173, 0.8406], ["O", 0.8856, 0.7302, 0.723], ["O", 0.8984, 0.2891, 0.7504], ["Nb", 0.7491, 0.5815, 0.6895], ["Nb", 0.219, 0.3979, 0.6344], ["Nb", 0.1299, 0.6483, 0.5906], ["O", 0.8975, 0.1848, 0.4544], ["O", 0.3314, 0.5407, 0.6814], ["O", 0.6545, 0.2083, 0.715], ["O", 0.1024, 0.9751, 0.7083], ["Nb", 0.9876, 0.4688, 0.7159], ["Nb", 0.2331, 0.1604, 0.8358], ["H", 0.2054, 0.3863, 0.2764], ["H", 0.1361, 0.7994, 0.2498], ["H", 0.74, 0.1595, 0.2878], ["H", 0.736, 0.6342, 0.2534], ["H", 0.8835, 0.1614, 0.8773], ["H", 0.8072, 0.4461, 0.8859], ["H", 0.1971, 0.3894, 0.8835], ["H", 0.5448, 0.8661, 0.8943]]}, "structure_after_r2scan": {"lattice_angstrom": [[11.424, 0.0, 0.0], [-5.712, 9.894, 0.0], [0.0, 0.0, 23.833]], "sites_fractional": [["W", 0.1155, 0.6869, 0.0727], ["Se", 0.7827, 0.3531, 0.0036], ["Se", 0.7828, 0.3533, 0.1433], ["W", 0.283, 0.0212, 0.0732], ["Se", 0.9488, 0.6868, 0.0026], ["Se", 0.9504, 0.6871, 0.1428], ["W", 0.1169, 0.1873, 0.0728], ["Se", 0.7838, 0.8537, 0.0033], ["Se", 0.7834, 0.854, 0.1434], ["W", 0.2827, 0.5203, 0.0732], ["Se", 0.9501, 0.1872, 0.0027], ["Se", 0.9508, 0.1873, 0.143], ["W", 0.4497, 0.8536, 0.0731], ["Se", 0.1155, 0.5203, 0.0029], ["Se", 0.1165, 0.5213, 0.1425], ["W", 0.4499, 0.3538, 0.0735], ["Se", 0.1163, 0.0203, 0.0029], ["Se", 0.1164, 0.0207, 0.1433], ["W", 0.6161, 0.6875, 0.0733], ["Se", 0.2842, 0.3545, 0.0033], ["Se", 0.2829, 0.3538, 0.1433], ["W", 0.7835, 0.0206, 0.0732], ["Se", 0.4485, 0.6862, 0.0033], ["Se", 0.4491, 0.6869, 0.1434], ["W", 0.6158, 0.1865, 0.0734], ["Se", 0.2824, 0.8543, 0.0033], ["Se", 0.2822, 0.8536, 0.143], ["W", 0.783, 0.5204, 0.0732], ["Se", 0.4499, 0.1875, 0.0029], ["Se", 0.4496, 0.187, 0.1435], ["W", 0.9501, 0.8537, 0.0732], ["Se", 0.6162, 0.5208, 0.0034], ["Se", 0.6166, 0.5209, 0.1434], ["W", 0.9497, 0.3536, 0.0732], ["Se", 0.6168, 0.0206, 0.0032], ["Se", 0.6166, 0.0202, 0.1433], ["Nb", 0.3113, 0.8434, 0.4959], ["O", 0.1492, 0.5285, 0.413], ["O", 0.3658, 0.0227, 0.4529], ["O", 0.1489, 0.6809, 0.8681], ["O", 0.3334, 0.8491, 0.7709], ["Nb", 0.5588, 0.923, 0.5893], ["O", 0.2208, 0.7839, 0.4175], ["O", 0.8983, 0.7101, 0.4928], ["Nb", 0.8979, 0.3195, 0.5288], ["Nb", 0.8537, 0.024, 0.4933], ["O", 0.5169, 0.7371, 0.5835], ["O", 0.1684, 0.2009, 0.4485], ["Nb", 0.1355, 0.3431, 0.4345], ["Zr", 0.3276, 0.6741, 0.7262], ["O", 0.1002, 0.7767, 0.2871], ["O", 0.4526, 0.8424, 0.6789], ["O", 0.7987, 0.2471, 0.6045], ["O", 0.7177, 0.4327, 0.3092], ["O", 0.0454, 0.3406, 0.6587], ["Nb", 0.7592, 0.1866, 0.8017], ["O", 0.2947, 0.3563, 0.5633], ["O", 0.713, 0.9744, 0.6314], ["Nb", 0.9946, 0.3696, 0.3035], ["Nb", 0.6553, 0.6849, 0.599], ["O", 0.6612, 0.264, 0.8266], ["O", 0.8359, 0.4508, 0.6765], ["O", 0.08, 0.3756, 0.5044], ["O", 0.1484, 0.989, 0.3992], ["O", 0.1632, 0.5081, 0.7685], ["O", 0.445, 0.3808, 0.3397], ["Nb", 0.5346, 0.1743, 0.4915], ["O", 0.5754, 0.6458, 0.4812], ["O", 0.8033, 0.6475, 0.61], ["O", 0.1984, 0.4547, 0.8777], ["Nb", 0.6111, 0.4072, 0.8321], ["O", 0.1717, 0.2161, 0.8835], ["O", 0.6797, 0.9663, 0.5243], ["O", 0.1682, 0.917, 0.5234], ["O", 0.5742, 0.5524, 0.8538], ["O", 0.9019, 0.4486, 0.4721], ["O", 0.9756, 0.4771, 0.5757], ["O", 0.0163, 0.9976, 0.5066], ["Nb", 0.493, 0.0079, 0.7187], ["O", 0.7508, 0.4815, 0.8868], ["O", 0.6622, 0.4754, 0.7585], ["O", 0.8513, 0.2126, 0.2722], ["O", 0.3749, 0.2088, 0.5106], ["O", 0.8116, 0.0935, 0.8521], ["Nb", 0.2499, 0.1328, 0.6907], ["O", 0.2454, 0.213, 0.7611], ["Nb", 0.4294, 0.3055, 0.5904], ["O", 0.262, 0.9989, 0.8629], ["O", 0.0468, 0.9869, 0.8137], ["O", 0.4408, 0.8952, 0.8854], ["Nb", 0.2944, 0.8576, 0.849], ["O", 0.4586, 0.6902, 0.7869], ["Nb", 0.2057, 0.0649, 0.4721], ["O", 0.314, 0.8035, 0.5789], ["O", 0.5687, 0.279, 0.4244], ["O", 0.3892, 0.7389, 0.4844], ["O", 0.5983, 0.3874, 0.6484], ["Zr", 0.9242, 0.1138, 0.6416], ["Nb", 0.9751, 0.8369, 0.5619], ["O", 0.6116, 0.0127, 0.7777], ["O", 0.9343, 0.451, 0.358], ["O", 0.611, 0.8167, 0.8935], ["O", 0.9524, 0.9428, 0.6143], ["O", 0.7154, 0.2137, 0.4972], ["O", 0.8051, 0.8866, 0.4322], ["Nb", 0.9392, 0.9078, 0.7539], ["O", 0.16, 0.4346, 0.2629], ["O", 0.433, 0.2751, 0.8458], ["O", 0.9741, 0.5098, 0.2568], ["Nb", 0.6684, 0.2662, 0.6427], ["O", 0.484, 0.0012, 0.5308], ["O", 0.0573, 0.7544, 0.6054], ["O", 0.9174, 0.3585, 0.8587], ["O", 0.2429, 0.5404, 0.583], ["O", 0.5356, 0.5171, 0.5707], ["O", 0.0645, 0.3021, 0.359], ["O", 0.335, 0.1289, 0.6186], ["O", 0.8325, 0.6821, 0.268], ["O", 0.3647, 0.3399, 0.6619], ["O", 0.7802, 0.8086, 0.5415], ["O", 0.9634, 0.5345, 0.7775], ["Nb", 0.6021, 0.7186, 0.8309], ["O", 0.6396, 0.6551, 0.6778], ["Nb", 0.1982, 0.8798, 0.3564], ["Nb", 0.0388, 0.5902, 0.4319], ["O", 0.7657, 0.8036, 0.7934], ["O", 0.8985, 0.0271, 0.7204], ["Zr", 0.3891, 0.5673, 0.5184], ["O", 0.3194, 0.4607, 0.449], ["O", 0.9277, 0.1552, 0.5576], ["O", 0.3821, 0.0832, 0.7247], ["O", 0.7006, 0.5871, 0.3974], ["O", 0.9841, 0.6845, 0.376], ["O", 0.1297, 0.6707, 0.5077], ["O", 0.5816, 0.2734, 0.5637], ["O", 0.1423, 0.6184, 0.6756], ["Nb", 0.9038, 0.5841, 0.3054], ["Nb", 0.7501, 0.7141, 0.4572], ["Nb", 0.5955, 0.4086, 0.3675], ["O", 0.3527, 0.9812, 0.3266], ["O", 0.5364, 0.066, 0.6363], ["O", 0.1286, 0.1824, 0.6476], ["Nb", 0.0822, 0.4996, 0.8417], ["O", 0.8929, 0.7223, 0.7234], ["O", 0.8986, 0.2779, 0.748], ["Nb", 0.7537, 0.5749, 0.6906], ["Nb", 0.2277, 0.3932, 0.6346], ["Nb", 0.1355, 0.6458, 0.5922], ["O", 0.9073, 0.1737, 0.4512], ["O", 0.3372, 0.5357, 0.682], ["O", 0.6542, 0.2019, 0.7171], ["O", 0.105, 0.9662, 0.7062], ["Nb", 0.9906, 0.4599, 0.7164], ["Nb", 0.2371, 0.1481, 0.8361], ["H", 0.2268, 0.412, 0.2754], ["H", 0.1422, 0.7974, 0.2503], ["H", 0.7555, 0.178, 0.2759], ["H", 0.7414, 0.6523, 0.2558], ["H", 0.8809, 0.138, 0.8803], ["H", 0.8046, 0.4372, 0.8895], ["H", 0.1934, 0.366, 0.8843], ["H", 0.551, 0.8582, 0.8954]]}, "definitions": "The barrier for holes is the channel's valence edge less the insulator's, and that for electrons is the insulator's conduction edge less the channel's. By our own rule, the glass's valence edge passes over one filled level for every 20 anions, which in oxides usually puts it 0.2 to 0.7 eV under the highest, and with nitrogen can put it further. Its conduction edge passes over up to as many empty levels that are spread over fewer than ten atoms.", "run_times": ["r²SCAN and HSE06 on the channel in our DFT code, 2 runs (3 to 12 atoms): 24 to 45 s each on 16 vCPUs (AMD EPYC, Intel Xeon).", "melt, quench and vibrations of the glass with PET-MAD, 6 runs (100 atoms): 1,898 to 2,114 s each on 4 vCPUs (AMD EPYC).", "r²SCAN relaxation of the glass in our DFT code, 6 runs (100 atoms): 199 to 458 s each on 16 vCPUs (AMD EPYC).", "levels of the glass in our DFT code, once with HSE06 and twice with dielectric-dependent PBE0, 6 runs (100 atoms): 321 to 491 s each on 16 vCPUs (AMD EPYC, Intel Xeon).", "melt and quench of the film with PET-MAD, 16 runs (126 atoms): 1,323 to 2,198 s each on 4 vCPUs (AMD EPYC, Intel Xeon).", "relaxation of the sheet on the film with PET-MAD and D3, 16 runs (162 atoms): 362 to 617 s each on 4 vCPUs (AMD EPYC).", "r²SCAN+rVV10 relaxation of the stack in our DFT code, 16 runs (162 atoms): 83 to 494 s each on 16 vCPUs (AMD EPYC, Intel Xeon)."]}